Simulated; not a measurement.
{"formula": "La3Pt7Cu2", "space_group": "R-3m", "property": "optical response and colour of a metal", "method": {"name": "r²SCAN", "program": "dft", "known_error": "In our tests on 21 metals, its reflectance near 633 nm missed the measured one by 4 percentage points in the median, but by 19 to 28 in copper, TiN and AuAl₂, and in an earlier test by 38 in VN."}, "notes": ["The spectrum is that of independent particles, without local fields or spin–orbit coupling. The free electrons' damping isn't calculated, but taken as 0.1 eV. The transitions between bands are smeared by 0.1 eV, and their lifetimes, which would smooth peaks and dips, are left out.", "A reflectance is a flat surface's at normal incidence, and the colour is that of its mirror reflection in daylight. They and ε are means over polarisations. The film is free-standing and has that mean ε, and the sunlight is AM1.5G. The sphere is far smaller than the wavelength, and a value for a range is a mean over photon energy.", "r²SCAN misplaces the f levels of La, so the transitions from or to them are unreliable.", "The lowest plasmon is taken as the first energy at which ε₁ rises through zero with an ε₂ under 2, or under 5 if that zero is sharp. The strongest peak of energy loss can lie far higher. Over 8 eV ε₁ often grazes zero, so the plasmon can be many eV wide, and another zero could have counted. Its energy hasn't been tested against measurement."], "values": {"unscreened_plasma_energy_of_free_electrons_eV": 2.87, "least_unscreened_plasma_energy_over_polarisations_eV": 2.74, "polarisation_of_plasmon_and_onset": "along c", "lowest_plasmon_eV": 12.57, "interband_onset_eV": null, "reflectance_percent": {"450 nm": 54, "550 nm": 57, "633 nm": 57, "650 nm": 58}, "permittivity_at_633_nm": {"ε1": -1.7, "ε2": 21}, "interband_ε2": {"0.5 eV": 74, "0.75 eV": 49, "1 eV": 40, "1.25 eV": 36, "1.5 eV": 33, "2 eV": 21, "3 eV": 15, "5 eV": 7.2}, "plasmonic_quality_−ε1/ε2_at_633_nm": 0.08, "colour_CIELAB": {"L*": 80, "a*": -1, "b*": 3, "C*": 3}, "sunlight_absorbed_by_an_opaque_piece_percent": 40, "daylight_through_a_10_nm_film_percent": 21, "width_of_hyperbolic_range_eV": 0.0, "absorption_of_a_small_sphere_in_water_um2_per_um3": {"400 to 700 nm": 14, "700 to 1350 nm": 4.1}, "mean_interband_ε2_from_800_to_2500_nm": 44}, "structure": {"cell": {"a": 5.483, "c": 25.825}, "sites": [["La", "3a", 0, 0, 0], ["La", "6c", 0, 0, 0.1394], ["Pt", "3b", 0, 0, 0.5], ["Pt", "18h", 0.1656, 0.8344, 0.2538], ["Cu", "6c", 0, 0, 0.3333]], "relaxed_in": "r²SCAN", "starting_structure": "a calculated one from the Alexandria database"}, "ground_state": {"method": "r²SCAN", "program": "dft", "energy_above_hull_meV_per_atom": 13, "magnetic_order": "none"}, "notes_on_the_results": {"notes": ["The free electrons' plasma energy is 2.87 eV (2.7 across c and 3.1 along c). The plasmon is given for light polarised along c, where the crystal conducts best. That polarisation's ε₁ first rises through zero at 0.78 eV, but with an ε₂ of 55 that is too damped to count as a plasmon. The lowest zero that is sharp, or has little loss, is the plasmon at 12.57 eV.", "For light polarised along c, the ε₂ of the transitions between bands is already over 1 at 0.3 eV, the lowest energy that is looked at, so no onset is given. A clear window, in which it stays under 1 just above the plasmon, is looked for only where the plasmon lies under 5 eV.", "At 633 nm, by axis, ε is 3.9 + 21i across c and −13 + 22i along c. Depending on the polarisation, it reflects 52% across c and 68% along c, a contrast of 17 points by the unrounded values.", "The absorption of a small sphere of it in water has no strong, clear peak between 0.5 and 5 eV, but rises to 65 μm² per μm³ by 5 eV. The sphere's plasmon needs ε₁ near −3.5 and a small ε₂.", "From 1.17 eV to 2.72 eV, ε₁ is negative for one polarisation and positive for another, and that is the widest of several such stretches. But to count as hyperbolic it has to be larger in size than ε₂ in both, and no such range is 0.05 eV wide. Within that stretch it comes nearest at 2.04 eV, where ε is 5.3 + 21i across c and −12 + 20i along c."]}, "run_times": {"this_property": ["r²SCAN single point with independent-particle optics (12 atoms, 256 k-points, 237 bands, k·p interpolation between the k-points): 3.5 min on 4 vCPUs (AMD EPYC)."]}}